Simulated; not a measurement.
{"formula": "K2CaZr(C2O4)4·8H2O", "space_group": "I-4", "property": "surface energy and band edges", "of": {"face": "(2 1 1)", "terminations": ["OH, with OH at 0.23 Å and ZrCO3H2 at 0.69 Å beneath it as cut", "CaCO3H2, with OH at 0.16 Å beneath it as cut"]}, "method": {"name": "r²SCAN+rVV10 on a slab", "program": "dft"}, "notes": ["The slab's two sides differ, so its energy and stress are their means, and any pair of numbers is in the order of the terminations.", "The slab is bare and stoichiometric. A learned potential (PET-OMat) chose its cut.", "The remaining notes are on the crystal's structure and ground state.", "The gap in r²SCAN+rVV10 is typically 20 to 30% too narrow, by our tests."], "caution": "Some of these results are doubtful; see the notes after them.", "values": {"mean_surface_energy_J_per_m2": null, "ionisation_energy_eV": null, "electron_affinity_eV": null}, "structure": {"cell": {"a": 11.294, "c": 8.66}, "sites": [["K", "2a", 0, 0, 0], ["K", "2c", 0, 0.5, 0.25], ["Ca", "2b", 0, 0, 0.5], ["Zr", "2d", 0, 0.5, 0.75], ["H", "8g", 0.0911, 0.2459, 0.2624], ["H", "8g", 0.0917, 0.7413, 0.9906], ["H", "8g", 0.1684, 0.7499, 0.1394], ["H", "8g", 0.1678, 0.2509, 0.1123], ["C", "8g", 0.0015, 0.2782, 0.5465], ["C", "8g", 0.0072, 0.7685, 0.7122], ["O", "8g", 0.0035, 0.2062, 0.4386], ["O", "8g", 0.005, 0.687, 0.8154], ["O", "8g", 0.0066, 0.3899, 0.5367], ["O", "8g", 0.016, 0.8755, 0.7341], ["O", "8g", 0.1469, 0.2951, 0.2057], ["O", "8g", 0.1478, 0.792, 0.044]], "relaxed_in": "r²SCAN+rVV10", "starting_structure": "a measured one from the Crystallography Open Database", "slab": {"atoms": 260, "thickness_A": 21.8, "surface_cell": {"a": 9.08, "b": 14.23, "gamma": 78.3}}}, "ground_state": {"method": "r²SCAN+rVV10", "program": "dft", "energy_above_hull_meV_per_atom": 35, "magnetic_order": "none"}, "notes_on_the_results": {"notes": ["As cut, the slab has an electric field inside, from a polar cut or from charge that passes between its sides, and it wasn't relaxed. Another termination of this face needn't have one. Such a field tilts a slab's levels, and makes its energy depend on its thickness. So its figures are unreliable, and none is given as a value.", "The cut breaks 4.0 K–O (2.70 to 2.91 Å), 2.4 Ca–O (2.39 to 2.47 Å), 2.4 Zr–O (2.19 to 2.23 Å), 0.8 C–C (1.53 Å) and 0.8 H–O (0.98 Å) bonds per nm², besides 1.6 H···O (1.84 to 1.91 Å) hydrogen bonds, for the two new faces together."], "on_the_method": {"known_error": "None applies, since it gives no value."}}, "run_times": {"this_property": ["The learned potential PET-OMat, first guess at the structure, which DFT may not use (52 atoms): 22 s on 4 vCPUs (AMD EPYC).", "The learned potential PET-OMat, screening and relaxations of candidate slabs, 7 runs: from 11 s (at most 128 atoms) to 19 min (at most 200 atoms, 7 faces) on 16 vCPUs, summing to 52 min.", "r²SCAN+rVV10 single point, 17 runs: from 13 s (52 atoms, 30 k-points) to 22 min (260 atoms, 24 k-points, cell with vacuum) on 16 vCPUs, summing to 65 min.", "r²SCAN+rVV10 relaxation in a fixed cell, 4 runs (4 k-points, cell with vacuum): from 52 s (104 atoms, 8 steps) to 7.4 min (260 atoms, 14 steps) on 16 vCPUs (Intel Xeon), summing to 14 min.", "r²SCAN+rVV10 single point with band energies, 3 runs: from 9 s (52 atoms, 3×3×3 k-mesh, bands at 1 k-point) to 4.5 min (260 atoms, 6 k-points, bands at 14 k-points, cell with vacuum) on 16 vCPUs, summing to 7.1 min.", "HSE06 single point with band energies (52 atoms, 3×3×3 k-mesh, bands at 1 k-point): 30 s on 16 vCPUs (AMD EPYC).", "HSE06 single point (104 atoms, 4 k-points, cell with vacuum): 3.5 min on 16 vCPUs (Intel Xeon).", "Together these used 38 vCPU-hours.", "These runs were for 6 cuts of its faces together."]}}